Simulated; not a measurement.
{"material": "amorphous Sn₆₈Ga₃₂ oxide", "family": "amorphous oxide semiconductors", "design": {"base": "Sn", "second": "Ga", "second_percent": 32, "third": null, "third_percent": 0, "fourth": null, "fourth_percent": 0}, "nominal_atomic_percent": {"Ga": 11.27, "O": 64.79, "Sn": 23.94}, "method": "One cell of this glass, which learned potentials quenched from the melt and DFT then relaxed. One cell's values scatter about the glass's. Springs kept the hot anions from pairing. So fast a quench leaves more disorder than a real glass has, and the composition may really crystallise or unmix. VASP then calculated the cells in r²SCAN+rVV10 at one k-point, without spin. A cell counts as relaxed if no force is over 0.15 eV/Å. A learned potential proposes how the ions follow a strain or a field, and directions in which it slides are pinned. That can leave one cell's modulus a fifth too high. The moduli are Voigt's averages, an upper bound. Neighbours are counted within 1.32 times the cation's usual distance to its three nearest anions, and their means are over the cations. The mean bond length averages each kind of bond's median. The formation energy is from the elements' crystals and molecules, whose runs had their own cutoff and k-meshes, with no correction. The electrons' responses are plain r²SCAN's. ε∞ is from our DFT code, by perturbation theory on a 3×3×3 mesh, with the cells as VASP had relaxed them. The ions' part of κ is VASP's, with Born charges from a finite field at one k-point. The spectrum is VASP's, of independent electrons on a 3×3×3 mesh, with the empty bands raised by HSE06's shift. Tauc's line is fitted where α is 30,000 to 200,000 per cm, and no gap is given where it ends well below the cells' lowest transitions. The index is at 633 nm, from our DFT code's ε∞, with that spectrum's dispersion.", "check_against_measurements": {"summary": "Against measurements on dense films and bulk glasses of oxides and oxynitrides, this method's mean error, and its root-mean-square error in a change, were: density 1% low and 5% (45 cases); Young's modulus 18% low and 21% (29 cases); index 1% high and 3% (34 cases); dielectric constant κ 3% low and 37% (76 cases); Tauc gap 13% low and 23% (31 cases, and 1 with no value). Over amorphous materials of all sorts, they were 1% high and 2% for 50 bond lengths, and 1% high and 13% for 53 coordination numbers. No formation energy or thermal conductivity was compared. Those cases had ε∞ from VASP's finite field at one k-point, so the index and κ with our DFT code's ε∞ haven't been compared with measurements.", "properties": {"density": {"bar": "met", "least_change_taken_as_resolved": "12%"}, "Young's modulus": {"bar": "missed, with an error in a change of 21% (23% among films), against a bar of 11% and 64% for predicting no change", "least_change_taken_as_resolved": "26%"}, "refractive index": {"bar": "missed, with an error in a change of 4.1% among films, against a bar of 3.5% and 19% for predicting no change", "least_change_taken_as_resolved": "7%"}, "dielectric constant κ": {"bar": "missed, with an error in a change of 37% (45% among films), against a bar of 15% and 90% for predicting no change", "least_change_taken_as_resolved": "57%"}, "mean bond length": {"bar": "missed, with an error in a change of 2.7% among films, against a bar of 2% and 22% for predicting no change", "least_change_taken_as_resolved": "4%"}, "mean coordination number": {"bar": "missed, with an error in a change of 13% (15% among films), against a bar of 10% and 69% for predicting no change", "least_change_taken_as_resolved": "17%"}}}, "atoms_in_the_cell": {"Ga": 12, "O": 66, "Sn": 24}, "density_g_per_cm3": 6.165, "youngs_modulus_gpa": 127.523, "mean_coordination": 5.5, "mean_bond_length_angstrom": 2.018, "formation_energy_ev_per_atom": -1.812, "static_dielectric_constant": 14.257, "refractive_index": 2.069, "tauc_gap_ev": 2.452, "bulk_modulus_gpa": 117.551, "shear_modulus_gpa": 48.334, "electronic_dielectric_constant": 4.09, "hse06_gap_between_levels_at_gamma_ev": 2.243, "failures": [], "structure_from_the_learned_potential": {"cubic_cell_side_angstrom": 10.882, "positions_angstrom": {"Ga": [[5.993, 9.611, 4.514], [8.866, 6.685, 0.613], [3.088, 1.56, 0.368], [1.692, 9.599, 3.549], [1.921, 1.648, 3.262], [7.277, 1.287, 6.8], [5.745, 3.632, 7.628], [8.495, 2.595, 10.542], [7.651, 4.192, 2.246], [5.446, 0.89, 9.597], [8.889, 7.651, 4.025], [0.185, 10.49, 1.095]], "O": [[8.704, 2.597, 7.235], [1.713, 3.921, 10.844], [6.748, 2.841, 5.657], [5.129, 5.822, 5.353], [5.258, 7.447, 8.195], [3.801, 2.18, 9.666], [10.476, 6.612, 3.794], [1.638, 0.475, 0.09], [7.493, 6.534, 10.304], [9.738, 3.758, 9.581], [0.399, 1.502, 6.515], [4.701, 0.614, 0.471], [2.992, 10.813, 2.987], [8.411, 10.775, 7.261], [10.561, 1.128, 9.065], [8.994, 0.89, 4.614], [4.738, 8.626, 3.42], [5.228, 4.603, 9.09], [2.99, 7.393, 6.391], [3.524, 5.336, 3.426], [5.005, 7.057, 10.682], [2.113, 7.785, 3.676], [8.858, 4.289, 3.986], [9.76, 8.824, 5.328], [0.079, 6.678, 7.755], [8.145, 9.186, 10.304], [5.54, 8.414, 5.864], [7.708, 1.037, 9.97], [4.985, 3.094, 3.569], [7.701, 2.355, 2.694], [9.895, 2.531, 1.006], [6.085, 9.103, 0.856], [2.773, 2.545, 1.923], [10.575, 9.626, 7.74], [6.43, 5.504, 2.024], [5.391, 9.968, 8.901], [8.839, 7.862, 2.004], [9.088, 5.015, 1.401], [10.659, 9.697, 10.342], [4.184, 4.383, 0.38], [0.514, 0.618, 2.632], [2.568, 8.805, 8.865], [3.717, 10.231, 5.956], [6.012, 1.836, 8.065], [10.733, 6.529, 0.321], [1.897, 5.0, 5.36], [2.716, 6.023, 9.004], [10.302, 4.399, 6.279], [0.316, 2.762, 3.76], [7.068, 4.941, 7.242], [4.047, 3.704, 6.909], [3.022, 9.064, 0.717], [6.04, 10.843, 2.862], [9.165, 0.024, 1.627], [7.572, 8.967, 3.769], [0.872, 4.914, 2.361], [2.55, 0.529, 8.104], [7.801, 7.895, 7.873], [0.48, 9.021, 2.224], [2.789, 2.159, 4.856], [7.102, 3.548, 0.318], [1.092, 10.426, 5.093], [6.285, 0.35, 5.428], [2.428, 6.498, 1.08], [8.291, 6.617, 5.575], [1.522, 3.933, 8.052]], "Sn": [[2.333, 0.765, 6.188], [9.068, 10.593, 9.218], [9.652, 1.672, 2.886], [3.848, 7.162, 4.482], [7.739, 9.567, 1.801], [10.089, 10.774, 5.936], [4.109, 8.979, 7.43], [0.068, 4.658, 4.326], [1.235, 10.459, 9.17], [2.813, 4.573, 1.718], [6.439, 8.273, 9.732], [9.598, 7.834, 7.051], [3.905, 4.018, 4.963], [6.284, 1.705, 3.945], [4.447, 9.917, 1.781], [6.479, 6.806, 6.659], [5.984, 5.231, 0.065], [1.766, 5.884, 7.184], [10.623, 2.879, 7.891], [3.115, 7.519, 10.377], [3.227, 4.06, 9.355], [0.784, 7.059, 2.145], [8.326, 4.137, 5.905], [10.721, 4.36, 0.421]]}}, "structure_relaxed_by_dft": {"cubic_cell_side_angstrom": 10.849, "positions_angstrom": {"Ga": [[5.957, 9.602, 4.518], [8.858, 6.697, 0.569], [3.078, 1.556, 0.352], [1.659, 9.575, 3.528], [1.93, 1.637, 3.256], [7.275, 1.303, 6.761], [5.741, 3.627, 7.608], [8.474, 2.578, 10.507], [7.645, 4.19, 2.24], [5.47, 0.895, 9.582], [8.852, 7.61, 4.003], [0.166, 10.464, 1.089]], "O": [[8.68, 2.609, 7.175], [1.72, 3.9, 10.793], [6.712, 2.891, 5.614], [5.104, 5.802, 5.356], [5.228, 7.418, 8.186], [3.803, 2.16, 9.611], [10.444, 6.577, 3.779], [1.611, 0.486, 0.084], [7.466, 6.506, 10.246], [9.702, 3.752, 9.538], [0.4, 1.491, 6.505], [4.691, 0.605, 0.477], [2.986, 10.779, 2.987], [8.391, 10.741, 7.24], [10.506, 1.126, 9.04], [8.964, 0.87, 4.599], [4.723, 8.588, 3.411], [5.22, 4.606, 9.068], [2.966, 7.38, 6.372], [3.52, 5.328, 3.416], [4.981, 7.039, 10.679], [2.091, 7.757, 3.662], [8.856, 4.246, 3.949], [9.737, 8.768, 5.314], [0.086, 6.651, 7.767], [8.124, 9.132, 10.272], [5.533, 8.399, 5.869], [7.658, 1.014, 9.952], [4.939, 3.092, 3.544], [7.674, 2.342, 2.682], [9.879, 2.527, 1.008], [6.068, 9.07, 0.862], [2.764, 2.535, 1.911], [10.566, 9.582, 7.71], [6.411, 5.501, 2.03], [5.385, 9.939, 8.876], [8.79, 7.836, 2.002], [9.077, 5.024, 1.38], [10.618, 9.644, 10.306], [4.186, 4.344, 0.379], [0.508, 0.592, 2.652], [2.554, 8.773, 8.839], [3.73, 10.212, 5.924], [6.012, 1.836, 8.034], [10.73, 6.525, 0.29], [1.903, 4.987, 5.341], [2.711, 6.001, 8.978], [10.28, 4.419, 6.258], [0.329, 2.74, 3.767], [7.063, 4.942, 7.255], [4.019, 3.708, 6.917], [2.989, 9.046, 0.713], [6.015, 10.823, 2.854], [9.121, 0.041, 1.612], [7.552, 8.96, 3.791], [0.874, 4.879, 2.345], [2.557, 0.497, 8.083], [7.783, 7.876, 7.835], [0.449, 8.982, 2.204], [2.791, 2.166, 4.857], [7.082, 3.533, 0.316], [1.092, 10.371, 5.103], [6.256, 0.381, 5.418], [2.427, 6.474, 1.081], [8.236, 6.546, 5.528], [1.514, 3.91, 8.023]], "Sn": [[2.332, 0.762, 6.172], [9.028, 10.547, 9.192], [9.626, 1.677, 2.889], [3.818, 7.138, 4.471], [7.705, 9.55, 1.829], [10.061, 10.725, 5.918], [4.098, 8.967, 7.414], [0.081, 4.639, 4.306], [1.224, 10.412, 9.144], [2.822, 4.554, 1.714], [6.407, 8.246, 9.716], [9.585, 7.805, 7.046], [3.892, 4.017, 4.964], [6.248, 1.72, 3.922], [4.423, 9.878, 1.778], [6.451, 6.786, 6.654], [5.969, 5.213, 0.073], [1.766, 5.859, 7.168], [10.586, 2.874, 7.857], [3.095, 7.493, 10.349], [3.231, 4.04, 9.305], [0.78, 7.029, 2.136], [8.3, 4.182, 5.871], [10.701, 4.35, 0.404]]}}, "run_times": ["r²SCAN response to a field in our DFT code, 4 runs (97 to 102 atoms): 28 to 31 s each on one H100."]}